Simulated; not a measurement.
{"formula": "ZrC", "space_group": "Fm-3m", "property": "the elastic constants, and the bulk, shear and Young's moduli", "method": {"name": "small strains, starting from the crystal as relaxed in MS2", "program": "VASP 6.6.1", "run_in": "MS2", "as_run": ["VASP strained the relaxed crystal, in MS2."], "in_general": "The cell is strained slightly along each independent direction, its atoms are relaxed, and the elastic constants are read from the stresses, in the ground state's own method and magnetic order. The moduli are Hill's means for a dense polycrystal at 0 K. They say how a perfect crystal gives at first, and nothing of when it yields or breaks. Our DFT code, VASP or ABINIT gives the forces and stresses, and our own scripts fit the constants to them. Outside our DFT code they also relax the atoms, and they correct VASP's stress for its cutoff."}, "notes": ["VASP strained the relaxed crystal, in MS2."], "structure": {"cell": {"a": 4.697}, "sites": [["Zr", "4a", 0, 0, 0], ["C", "4b", 0.5, 0.5, 0.5]], "relaxed_in": "MS2", "starting_structure": "a measured one from the Crystallography Open Database"}, "values": {"bulk_modulus_in_GPa": 233, "shear_modulus_in_GPa": 174, "Young's_modulus_in_GPa": 419}, "notes_on_the_results": {"notes": ["Elastic constants in GPa (atoms relaxed under strains of about 2%): C₁₁ = 494, C₁₂ = 103, C₄₄ = 161.", "A polycrystal, by Hill's mean: bulk modulus 233 GPa, shear modulus 174 GPa, Young's modulus 419 GPa, Poisson's ratio 0.20."]}, "run_times": {"this_calculation": ["The learned potential PET-OMat, finite-difference Hessian to precondition DFT's relaxation, 2 runs (2 atoms): 1 s each on 4 vCPUs (AMD EPYC).", "VASP, MS2 relaxation in a fixed cell for the elastic constants, 2 runs (2 atoms, 25×25×25 k-mesh, 1 step): 1.8 to 2.5 min each on 16 vCPUs (AMD EPYC).", "Together these used 70 vCPU-minutes."]}}